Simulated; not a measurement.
{"formula": "AgPS", "space_group": "Pnma", "property": "point defect", "of": {"defect": "F on S's site"}, "method": {"name": "r²SCAN supercell at one k-point, searched from several starting structures in PBEsol, corrected for its size, and set against HSE06's band edges", "program": "VASP 6.6.1, with our DFT code for the band edges and the permittivity, and pydefect 0.10.1 for the correction"}, "notes": ["F₂ is taken as no richer than at 1000 K and 1 bar, and all else is at 0 K.", "Only the nearest neighbours are listed, so longer bonds may be left out.", "The remaining notes are on the crystal's structure and ground state.", "r²SCAN puts Cu's and Ag's filled d levels too high, so such a compound's gap is typically 0.6 to 1.1 eV too narrow, and can close."], "caution": "Some of these results are doubtful; see the notes after them.", "values": {"host_band_gap_eV": 0.89, "stable_charges": [1, -1], "transition_levels": [{"charges": "+1/-1", "above_valence_band_eV": 0.52, "below_conduction_band_eV": 0.37}], "formation_energy_with_fermi_level_at_valence_band_top_eV": {"+1": 0.71, "-1": 1.75}, "formation_energy_with_fermi_level_in_mid_gap_eV": 1.15, "growth_for_these_energies": {"favours_the_defect": "most", "chemical_potentials_from_elements_at_0_K_eV": {"F": -3.34, "S": -0.51}, "in_equilibrium_with": ["the phases into which the crystal would decompose, in its place", "elemental Ag", "solid Ag₃P₁₁ from the Materials Project", "solid Ag₃PS₄ from the Materials Project", "solid PF₅ from the Materials Project"]}}, "structure": {"cell": {"a": 11.992, "b": 3.541, "c": 5.878}, "sites": [["Ag", "4c", 0.1468, 0.25, 0.0913], ["P", "4c", 0.0013, 0.25, 0.3739], ["S", "4c", 0.3428, 0.25, 0.2666]], "relaxed_in": "r²SCAN", "starting_structure": "a calculated one from the Alexandria database"}, "ground_state": {"method": "r²SCAN", "program": "our DFT code", "energy_above_hull_meV_per_atom": 35, "magnetic_order": "none"}, "notes_on_the_results": {"notes": ["Charges from +1 to −1 were calculated, in a supercell of 72 atoms whose images lie 11.8 Å apart. There, at one mean-value k-point, away from Γ, VASP relaxed eleven defect structures with PBEsol, and then, with r²SCAN, the best at each charge that the defect held. A relaxation stops, often at its first step in the second functional, once it is predicted to gain under 4 meV more in the first or 8 meV in the second, and that gain is counted. One that runs out of steps may have up to 50 meV left. The size correction (after Kumagai and Oba) uses a static permittivity of 9.6 to 10.6 by axis, from our DFT code's perturbation theory with r²SCAN. That functional gives this crystal a direct gap of only 0.49 eV, so the permittivity is a rough one, from a coarse k-mesh that avoids the points of high symmetry.", "Aligned by the mean electrostatic potential, HSE06's valence-band top lies 0.37 eV below r²SCAN's, and its conduction-band bottom 0.14 eV above r²SCAN's, whose gap is 0.37 eV with the supercell's settings. Unless it is said below, a deep level stays put while those edges move, so its depth changes by that edge's shift.", "The level (+1/−1) takes more than one electron at once (negative U), and there the charge 0 lies 0.31 eV higher by a hydrogen-like estimate.", "At a charge of +1, it has 1 P at 1.61 Å, where S had 1 P at 2.07 Å, and lies 0.6 Å off the site. At a charge of −1, it has 3 Ag at 2.30 Å, where S had 1 P at 2.07 Å (of which 1 P is now 3.11 Å away), and lies 1.2 Å off the site.", "These energies put the crystal 35 meV per atom above its competing phases of other formulas, so it is taken as level with them, which narrows the chemical potentials' range or fixes them."], "on_the_method": {"known_error": "Twenty donors' levels were 0.15 eV from measured ones on average, but the seven deeper than 0.1 eV were 0.4 off and the worst 1.4; formation energies were 0.5 eV off for Schottky and Frenkel pairs, nearly all in halides, and a like calculation of neutral oxygen vacancies was 0.8 eV off."}}, "run_times": {"this_property": ["Our DFT code, r²SCAN single point (12 atoms, 48 k-points): 8 s on 4 vCPUs (AMD EPYC).", "Our DFT code, HSE06 single point with band energies (12 atoms, 64 k-points, bands at 1 k-point): 65 s on 16 vCPUs (AMD EPYC).", "Our DFT code, HSE06 single point (12 atoms, 64 k-points): 46 s on 16 vCPUs (AMD EPYC).", "Our DFT code, r²SCAN single point with band energies (12 atoms, 120 k-points, bands at 4 k-points): 10 s on 4 vCPUs (AMD EPYC).", "Our DFT code, r²SCAN DFPT permittivity and Born charges with their ground state (12 atoms, 30 k-points): 1.8 min on 16 vCPUs (AMD EPYC).", "Our DFT code, r²SCAN DFPT Γ-point phonons with their ground state (12 atoms, 30 k-points): 6.3 min on 16 vCPUs (AMD EPYC).", "pydefect, finite-size charge corrections, 10 runs: 2 to 3 s each on 4 vCPUs (AMD EPYC), summing to 28 s.", "Its runs, timed or not, include those on the perfect crystal, and any on an element, but not those behind its hull of competing phases."]}}